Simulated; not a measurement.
{"formula": "BiCuOTe", "space_group": "P4/nmm", "property": "a calculation that gave no result", "of": {"calculation": "an absorption spectrum with spin–orbit coupling", "settings": {"gap": "HSE06", "wavelength": 589, "thickness": 500}}, "method": {"name": "an absorption spectrum with spin–orbit coupling, for the crystal as relaxed in r²SCAN", "program": "dft"}, "notes": ["The remaining notes are on the crystal's structure and ground state.", "The ground state's two gaps alone don't show whether spin–orbit coupling has inverted the bands.", "r²SCAN puts Cu's and Ag's filled d levels too high, so such a compound's gap is typically 0.6 to 1.1 eV too narrow, and can close."], "structure": {"origin_choice": 2, "cell": {"a": 4.026, "c": 9.644}, "sites": [["Bi", "2c", 0.25, 0.25, 0.3741], ["Cu", "2a", 0.75, 0.25, 0], ["O", "2b", 0.75, 0.25, 0.5], ["Te", "2c", 0.25, 0.25, 0.8219]], "relaxed_in": "r²SCAN", "starting_structure": "a calculated one from the Materials Project"}, "ground_state": {"method": "r²SCAN", "program": "dft", "energy_above_hull_meV_per_atom": 24, "magnetic_order": "none"}, "notes_on_the_results": {"notes": ["With spin–orbit coupling r²SCAN's bands have no gap, against 0.06 eV without it, and a metal's spectrum with the coupling hasn't been set up here."]}, "run_times": {"this_calculation": ["r²SCAN single point, 2 runs (8 atoms): 3 s (64 k-points) and 11 s (576 k-points) on 4 vCPUs (AMD EPYC).", "r²SCAN+SOC single point with band energies (8 atoms, 192 k-points, with a search for the band edges): 85 s on 16 vCPUs (AMD EPYC).", "Together these used 24 vCPU-minutes."]}}